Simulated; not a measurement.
{"step": "SiH3N(CH3)2* → SiH2N(CH3)2* + H*", "covered_by": "CO*, 9 in the cell, or 7.8 a nm²", "face": "NiSi₂(111)", "about": "Part of a network of reactions for the thermal atomic layer deposition of NiSi2 on itself. The slab was cut from the crystal at rev-vdW-DF2's lattice (a = 5.437 Å), and is 10.9 Å thick, with its lowest 50% of atoms held and Si outermost. In rev-vdW-DF2 it had the lowest surface energy of 18 endings of 9 low-index faces that aren't polar, each in its smallest cell, at chemical potentials midway between those of the film's equilibria with its two neighbouring solids. In rev-vdW-DF2's tests of this slab with Cl, CO and an adatom, a finer k-mesh than the energies' moved an energy of adsorption by up to 0.02 eV (2.5%), a wider cell (where the site was the same) by 0.009 eV (1.1%), and more held layers by 0.01 eV (1.2%), where the percentages are of those energies' mean size.", "method": "Plane-wave PAW DFT in our DFT code. rev-vdW-DF2 made the structures and vibrations, from starts that learned potentials proposed, and r²SCAN+rVV10, optB88-vdW and RPBE are single points on those structures. optB88-vdW is close kin to rev-vdW-DF2, so their agreement shows little. RPBE has no dispersion, so it binds large fragments too weakly, to the slab and to each other. A star marks what is adsorbed. Energies are electronic, with no zero-point energy unless they say so. PET-MAD ran with D3 dispersion. The slab is Ni36Si72, with its lowest 54 atoms held, in a cell of 1.15 nm² by 27.5 Å, with a dipole correction. Its k-mesh is 2×2 shifted for structures and 3×3 shifted for energies, which are extrapolated from a Gaussian smearing of 0.2 eV. Each energy had a search for lower electronic states. rev-vdW-DF2's also tested for a magnet, and the other methods have spin only where it found one. In a bond or a structure the slab's atoms are marked (s) and the layer's (l), and z is from the slab's highest atom under the layer alone. Atoms count as bonded within 1.22 times the sum of their covalent radii plus 0.1 Å, and hollows of different stacking aren't told apart. Wavenumbers are with the slab held still, so by the reduced mass the stretch of a bond to one of its atoms is too low, by up to about half where that atom is much the lighter. The layer is held still too, so the stretch of a heavy atom's bond to one of its light atoms can be several times too low. The layer's copies are spectators, and whatever the equation names is added to them. Every structure has that same count, which stay whole on the slab but are arranged anew, and its energy is taken against the layer alone, as its own search arranged it, which needn't be the lowest way. What is added can squeeze the spectators into the rest of a small cell, which can cost more than on a wide face at this coverage. Only a metal atom that is added, bare or in a complex, may bond to spectators, and not if one of its ligands is their like. Any other bond to one counts as another species, and so as another step. Whether such a layer would form, or last at a process's temperature, isn't tested here. Each reactant and product is at its lowest found, in a cell of its own with the whole layer. But SiH3N(CH3)2* was sought by landing the free molecule, so a lower form may lie behind a barrier. A path may pass through such a form, and the values still count from the given one.", "the_layer_alone_in_rev-vdW-DF2": {"copies_by_their_bonds": {"C to 1 Si": 5, "C to 1 Ni and 1 Si": 4}}, "search": "The learned potential PET-MAD began 18 scans and 40 guesses with the bonds half made, tried tops in 64 further arrangements of the spectators, and refined the lowest. DFT tried 2 of its lowest paths, and a lower one may exist. Moves between sites, of the spectators too, are taken to be faster than the step.", "known_errors": ["Against 15 barriers of small molecules on Ru, Rh, Ir and NiAl, derived from measurements (three are those of functionals that match molecular beams, one of them RPBE), the mean absolute error was 0.41 eV (46% of the mean size) in rev-vdW-DF2, 0.50 (55%) in r²SCAN+rVV10, 0.35 (39%) in optB88-vdW and 0.16 (18%) in RPBE. On average rev-vdW-DF2 put the 7 from the gas 0.56 eV (77%) too low, the 5 splittings on the surface 0.29 eV (31%) too low and the 3 recombinations 0.28 eV (22%) too high. In rev-vdW-DF2, 29 differences between them of over 0.2 eV (0.87 on average) were 58% off, and 86% had the right sign. So rev-vdW-DF2 missed our pass mark (0.2 eV and 25%, with differences under 50% off and 85% right in sign). RPBE met it. Trends between faces are barely tested. No measured case had a halogen, a precursor or a large ligand, or was on Mo or a silicide.", "That check is of clean faces. Among spectators only two values were checked, water's binding among O on Ru and CO's barrier to burning among O on Rh (with 0.44 of a layer, against the measured 0.5), and the mean absolute error was 0.18 eV (20% of the mean size) in rev-vdW-DF2, 0.33 (37%) in r²SCAN+rVV10, 0.18 (21%) in optB88-vdW and 0.27 (30%) in RPBE. These are too few for a pass.", "A lower arrangement may exist. A fragment that is no step's reactant has seldom had such a start.", "Of 161 random states and tops on covered faces, a search twice as long from another seed found one lower by over 0.1 eV for 29 (18%), by 1.12 eV at most, and only a higher one for 25. It found one for 1 of the 2 that had none.", "In 14 random cases with no spin in the narrower cells, VASP's r²SCAN+rVV10 gave the saddles' heights over their two ends within 0.008 eV of this program's on average (1.0% of their mean size), and 0.04 eV at worst."], "outcome": "The top is a saddle that was converged on DFT's forces, with a negative curvature along its mode. DFT relaxations from its two sides gave the structures before and after it. Those could stop at 0.05 eV/Å, so either may be a shelf and no true minimum.", "top_above_the_reactants_eV": {"covered": {"rev-vdW-DF2": 0.82, "r²SCAN+rVV10": 0.76, "optB88-vdW": 0.82, "RPBE": 1.04, "range": "0.28 eV, 33% of their mean size (0.06 eV without RPBE)"}, "clean": {"rev-vdW-DF2": 0.28, "r²SCAN+rVV10": 0.29, "optB88-vdW": 0.33, "RPBE": 0.32}}, "top_above_the_free_molecule_eV": {"covered": {"r²SCAN+rVV10": 0.16, "optB88-vdW": 0.02, "RPBE": 1.59, "signs": "too near zero to tell"}, "clean": {"rev-vdW-DF2": -0.65, "r²SCAN+rVV10": -0.77, "optB88-vdW": -0.64, "RPBE": 0.48}}, "rise_of_the_top_from_the_clean_face_eV": {"r²SCAN+rVV10": 0.93, "optB88-vdW": 0.66, "RPBE": 1.11, "signs": "agree"}, "rates": {"about": "By transition-state theory, at kT/h over the highest in free energy of the top and the two sides, with no tunnelling, diffusion or count of equivalent paths. Where two fragments meet, a constant is per site, and is to be multiplied by both coverages. The adsorbate's atoms vibrate harmonically on a rigid slab, with imaginary modes and those under 50 cm⁻¹ raised to that, which understates the entropy of what is loosely bound. They leave out the layer's own vibrations and the entropy of its arrangements. The products apart have no energy here, so no rise to them is counted.", "°C": [200, 300, 400], "forward": {"rev-vdW-DF2_zero_point_change_to_the_top_eV": -0.03, "rev-vdW-DF2_prefactor_over_the_top_at_300_°C_per_s": "3.8e+12", "log10_rate_constant_per_s": {"rev-vdW-DF2": [4.2, 5.7, 6.8], "r²SCAN+rVV10": [4.8, 6.2, 7.2], "optB88-vdW": [4.2, 5.7, 6.7], "RPBE": [1.8, 3.7, 5.1], "range": [3.0, 2.5, 2.1], "range_without_RPBE": [0.6, 0.5, 0.5]}}, "from_the_gas": {"about": "Of an ideal gas that is trapped at every collision, and then either leaves or takes this step, on 15 sites a nm². It assumes a free way to where the path begins, which may be a ready hole in the layer, so the real chance may be orders of magnitude lower.", "collisions_per_site_and_s_at_10_Pa": [9300.0, 8500.0, 7800.0], "log10_chance_per_collision_if_the_way_in_is_free": {"rev-vdW-DF2": [-6.8, -6.4, -6.1], "r²SCAN+rVV10": [-7.0, -6.5, -6.2], "optB88-vdW": [-5.5, -5.3, -5.1], "RPBE": [-22.2, -19.1, -16.9], "range": [16.7, 13.8, 11.8], "range_without_RPBE": [1.5, 1.2, 1.1]}}}, "in_rev-vdW-DF2": {"apart": {"SiH3N(CH3)2*": "H to 1 Si", "H*": "H to 1 Si"}, "along_the_path": {"before": {"eV_against_the_top_on_the_structures_mesh": -0.81, "parting_Si10–H13_Å": 1.58, "bonded": "no bond to the slab"}, "top": {"eV_against_the_top_on_the_structures_mesh": 0.0, "parting_Si10–H13_Å": 1.9, "bonded": "Si to 1 Si; H to 1 Si"}, "after": {"eV_against_the_top_on_the_structures_mesh": -0.55, "parting_Si10–H13_Å": 2.55, "bonded": "Si to 1 Si; H to 1 Ni and 1 Si"}}, "at_the_top": {"bonds_to_the_slab_Å": {"Si10–Si(s)": [2.73], "H13–Si(s)": [1.6]}, "own_bonds_Å": {"C1–N5": 1.46, "N5–C6": 1.46, "N5–Si10": 1.7, "Si10–H11": 1.48, "Si10–H12": 1.48, "Si10–H13": 1.9}, "bader_charge_e": -0.06, "bader_charges_e": {"C1": 0.33, "N5": -1.45, "C6": 0.34, "Si10": 2.44}, "work_function_eV": {"the_layer_alone": 5.31, "with_it": 4.85}, "wavenumbers_cm-1": "587i 65 83 97 113 144 192 228 259 301 318 369 392 595 669 718 790 853 983 1044 1068 1116 1164 1262 1391 1418 1423 1434 1438 1458 1597 2196 2233 2897 2904 2972 2976 3041 3054", "to_the_nearest_spectators_Å": ["H3–O(l) 2.39", "H2–O(l) 2.61", "H11–C(l) 2.83"], "structure_Å": "C1 0.00 0.00 3.12; H2 0.15 -0.60 2.20; H3 -1.08 0.16 3.25; H4 0.38 -0.59 3.97; N5 0.71 1.28 3.06; C6 2.16 1.18 3.21; H7 2.40 0.56 4.08; H8 2.64 0.71 2.33; H9 2.60 2.17 3.35; Si10 -0.05 2.67 2.46; H11 -1.51 2.52 2.72; H12 0.61 3.90 2.95; H13 -0.71 3.48 0.87; Si(s) 0.31 2.94 -0.24; O(l) -3.11 0.37 2.02; O(l) 2.39 -1.94 2.04; C(l) -3.91 3.35 1.48"}}, "notes": ["The two faces' tops are bound in unlike ways, so their difference includes a change of path.", "In RPBE the reactant lies above the free molecule at this structure, so barriers and rates from that state mean little there."], "doubts": ["The barrier to getting through the layer from the gas has no estimate here, and may be what limits this step.", "Some of these results are doubtful; see the notes after them."], "notes_on_the_results": {"doubts": ["SiH3N(CH3)2*, with the layer, moves an atom of the slab by about 0.76 Å, so it doesn't simply lie on the face as that was cut.", "In rev-vdW-DF2 2 of 6 starts of SiH3N(CH3)2* didn't stay as they were. The lowest of those bonded to a spectator, or changed or pushed off one, 0.73 eV below the given state, which may be short-lived.", "The layer itself may not last. In rev-vdW-DF2 a structure of it in which two copies came within bonding distance lay 0.56 eV lower, and was set aside."]}, "run_times": ["a search for a fragment's layers with the learned potential PET-MAD (144 atoms): 4,482 s on 16 vCPUs (AMD EPYC).", "anneals by molecular dynamics, and relaxations with a learned potential, and not DFT (126 atoms): 130 s on one shared H100.", "relaxations with a learned potential, and not DFT (126 atoms): 2 s on one shared H100.", "rev-vdW-DF2 relaxation of a slab in our DFT code, 5 runs (126 atoms): 281 to 478 s each on 16 vCPUs (AMD EPYC, Intel Xeon).", "rev-vdW-DF2 single point on a slab in our DFT code, with a search for lower electronic states, 3 runs (126 to 139 atoms): 56 to 514 s each on 16 vCPUs (AMD EPYC, Intel Xeon).", "a search for a fragment's poses with the learned potential PET-MAD (121 atoms): 1,033 s on 16 vCPUs (AMD EPYC).", "a search for a step's saddles with the learned potential PET-MAD, 2 runs (121 to 139 atoms): 1,225 to 4,779 s each on 16 vCPUs (AMD EPYC, Intel Xeon).", "a search for a fragment's poses among spectators with the learned potential PET-MAD (139 atoms): 1,222 s on 16 vCPUs (AMD EPYC).", "rev-vdW-DF2 search for a saddle and its ends in our DFT code, with the learned potential PET-MAD choosing the steps (139 atoms): 1,093 s on 16 vCPUs (AMD EPYC).", "r²SCAN+rVV10 single point on a slab in our DFT code, with a search for lower electronic states, 2 runs (126 to 139 atoms): 200 to 286 s each on 16 vCPUs (AMD EPYC).", "optB88-vdW single point on a slab in our DFT code, with a search for lower electronic states, 2 runs (126 to 139 atoms): 97 to 161 s each on 16 vCPUs (AMD EPYC, Intel Xeon).", "RPBE single point on a slab in our DFT code, with a search for lower electronic states, 2 runs (126 to 139 atoms): 78 to 80 s each on 16 vCPUs (AMD EPYC, Intel Xeon).", "rev-vdW-DF2 force constants of an adsorbate by finite differences in our DFT code, 3 runs (139 atoms): 353 to 725 s each on 16 vCPUs (AMD EPYC)."]}